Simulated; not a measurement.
{"formula": "Zn4MnTe5", "space_group": "Cm", "property": "band gap", "method": {"name": "HSE06, without phonons or spin–orbit coupling, but for the values that name the coupling", "program": "dft", "known_error": "In our tests on eight chalcogenides of divalent manganese, HSE06 missed the measured gap by 0.3 eV on average, and was about 1 eV too narrow in the one oxide."}, "notes": ["Whether the gap is direct is judged in the zone of the magnetic cell, which is twice as large as the crystal's primitive cell and folds its bands.", "That is with the moments along c, and is only an estimate, since a magnet's band edges may be other states in the two methods.", "The remaining notes are on the crystal's structure and ground state.", "r²SCAN+rVV10 can choose the wrong magnetic order, or give one to a crystal that really has none."], "caution": "The crystal's structure or ground state is in some doubt; see the notes after the results.", "values": {"band_gap_eV": 2.49, "gap_type": "direct", "least_direct_gap_eV": 2.49, "band_gap_with_spin_orbit_eV": 2.28}, "structure": {"cell": {"a": 14.362, "b": 4.313, "c": 10.618, "beta": 119.38}, "sites": [["Zn", "2a", 0, 0, 0], ["Zn", "2a", 0.1998, 0, 0.7959], ["Zn", "2a", 0.403, 0, 0.6063], ["Zn", "2a", 0.6041, 0, 0.4026], ["Mn", "2a", 0.802, 0, 0.2013], ["Te", "2a", 0.0065, 0, 0.2525], ["Te", "2a", 0.1969, 0, 0.0425], ["Te", "2a", 0.4003, 0, 0.8526], ["Te", "2a", 0.6002, 0, 0.6486], ["Te", "2a", 0.8039, 0, 0.458]], "relaxed_in": "r²SCAN+rVV10", "starting_structure": "a guess, made by putting other elements into another crystal's structure, and relaxing or resizing it with learned potentials"}, "ground_state": {"method": "r²SCAN+rVV10", "program": "dft", "energy_above_hull_meV_per_atom": 11, "band_gap_eV": 1.94, "band_gap_with_spin_orbit_eV": 1.73, "magnetic_order": "antiferromagnetic"}, "notes_on_the_results": {"notes": ["The gap with spin–orbit coupling is HSE06's, less the 0.21 eV that the coupling takes from the gap in r²SCAN+rVV10 on this structure.", "The remaining notes are on the crystal's structure and ground state.", "The ground state's band edges weren't searched for again with spin–orbit coupling, so its gap with that may be too wide."]}, "run_times": {"this_property": ["HSE06 single point with band energies (20 atoms, 18 k-points, bands at 6 k-points, spin-polarised): 71 s on 32 vCPUs (AMD EPYC)."]}}